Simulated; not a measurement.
{"what": "The passage of one Na atom through monolayer 1H-NbS₂ with no defect.", "series": ["Metals through monolayer 1H-NbS₂ with no defect (the metal changes)", "Na through openings in monolayer 1H-NbS₂ (the opening changes)", "Na through sheets with no defect (the sheet changes)"], "method": "Plane-wave PAW DFT in our DFT code, with a smooth cutoff about 330 eV, Gaussian smearing of 0.1 eV, a dipole correction and a search for lower electronic states at each minimum and top. Structures, and every value that names no other method, are from rev-vdW-DF2 on a shifted 2×2 k-mesh, at its own lattice constant. The values of r²SCAN+rVV10, RPBE are single points at those structures, and not their own minima or saddles. RPBE has no dispersion. In our tests r²SCAN+rVV10 made cells of this sheet magnetic with no guest, which is probably false and makes that method's values noisy. Each value under energies includes the change that rev-vdW-DF2 gave on a shifted 4×4 k-mesh. The periodic cell is neutral, with one guest, and the sheet free-standing, with no substrate, metal film or field. Energies are static, with no zero-point or thermal terms, and with collinear spin and no spin–orbit coupling.", "search": "The learned potential PET-MAD-S 1.6 proposed the structures: it dropped the atom on up to ten spots of each face (or of one, where they're alike) and put it at 16 random places in the sheet, all within 2.5 Å of the cell's middle, and relaxed 9 ways through, of which 3 had their minima relaxed in DFT. The minima and tops given here were then relaxed in rev-vdW-DF2, with every atom free and the cell fixed, the tops by a climbing elastic band. The atom was also dropped on any of the usual sites that those lacked in rev-vdW-DF2 itself. The path is the lowest over all those hops, which may be joined through copies by symmetry. Hops that looked far lower than the highest weren't climbed. No path was tried on which the atom stays behind in place of one of the sheet's, so a lower route may exist. The landings and the path were chosen on the coarser k-mesh. In choosing the deepest minimum, one more within 0.15 eV of the lowest was also compared on the finer one.", "lab_check": "The barriers are unchecked, as we found no measured one for a metal's passage through a known opening. Against related measurements, mostly on supported sheets or bulk crystals, r²SCAN+rVV10 missed two of our marks. Taking a top under the free atom's energy plus 0.3 eV as passable, it gave 4 of 5 reported outcomes (3 of them inferred with DFT's help), but not the only one that was blocked, Au at bilayer silica. For K on graphene it gave a binding 46% (0.46 eV) stronger, and a height just over 7% lower, than those on graphite, against marks of 25% and 7%. It met our marks on 6 bond lengths in graphene's holes (1.2% off on average; 4 are EXAFS fits of N-doped carbon powders) and on adatoms' sites and magnetism (5 of 6 right, but not Co's site).", "known_errors": "The search can miss a lower path or minimum. A second one, with other random starts and twice the effort, moved 5 of 58 random cases' barriers by over 0.1 eV: one down by 0.4 eV (53%), and four up by 8 to 14%. Another learned potential led DFT to a barrier over 0.1 eV lower in 2 of 27 (by 4 to 5%), and to such a deeper minimum in 1 of 28 (by 7% of its binding). Cells about twice as large moved 10 barriers by 0.05 eV on average (1.5% of their mean, but 45% of the smallest), and their binding energies by up to 7%, though the cases that depend most on the k-mesh weren't among them. In 4 cases VASP, on the same structures, differed by up to 0.02 eV in the barrier (at most 8%) and up to 0.13 eV in the binding energy (29% of that one).", "definitions": "A minimum counts if the guest has pulled none of the sheet's atoms from its place, or else only where no other was found. A landing is the lowest such one that an atom dropped from that side relaxed into, which can lie within the sheet, or at which the proposed paths stopped at over 2.1 Å from the middle on that side, if the way from there has the same top. A barrier is the path's top over that landing, so it leaves out the energy to get away again afterwards. The binding energy is the free atom's and the empty sheet's, less that of the deepest minimum that counts, which needn't lie on the path. A height is over the sheet's middle plane, as that lies about the atom. The solid metal is bcc Na.", "empty_sheet": {"cell": "Nb16S32", "unstrained_lattice_constant_A": 3.332, "faces_are_alike": true, "widest_straight_channel_radius_to_the_nuclei_A": 1.91, "cell_moment_muB": {"rev-vdW-DF2": 0.0, "r²SCAN+rVV10": 0.0, "RPBE": 0.03}, "work_function_of_the_upper_face_eV": 6.26}, "free_atom_moment_muB": {"rev-vdW-DF2": 1.0, "r²SCAN+rVV10": 1.0, "RPBE": 1.0}, "energies": {"barrier_from_above_eV": {"rev-vdW-DF2": 5.71, "r²SCAN+rVV10": 6.14, "RPBE": 5.56}, "binding_energy_eV": {"rev-vdW-DF2": 3.19, "r²SCAN+rVV10": 3.23, "RPBE": 2.86}, "top_over_the_free_atom_eV": {"rev-vdW-DF2": 2.52, "r²SCAN+rVV10": 2.91, "RPBE": 2.7}, "deepest_minimum_over_the_solid_metal_eV": {"rev-vdW-DF2": -2.17}, "top_over_the_solid_metal_eV": {"rev-vdW-DF2": 3.54}}, "agreement": {"barrier_from_above": "The 3 functionals span 0.58 eV (10% of rev-vdW-DF2's value), and agree on the sign.", "binding_energy": "The 3 functionals span 0.37 eV (12% of rev-vdW-DF2's value), and agree on the sign.", "top_over_the_free_atom": "The 3 functionals span 0.39 eV (15% of rev-vdW-DF2's value), and agree on the sign."}, "rates": {"about": "log₁₀ of the passages a second of an atom at the upper landing, by Arrhenius's law with an assumed, and not calculated, attempt frequency of 10¹³ per second. It leaves out getting away on the far side, and the atom's leaving by easier ways.", "at_100_C": {"rev-vdW-DF2": -64.1, "r²SCAN+rVV10": -69.9, "RPBE": -62.1, "spread_in_decades": 7.8}, "at_400_C": {"rev-vdW-DF2": -29.7, "r²SCAN+rVV10": -33.0, "RPBE": -28.6, "spread_in_decades": 4.3}}, "landing_from_above": {"height_A": 3.54, "nearest_neighbours_A": {"S": [2.76, 2.77, 2.77], "Nb": [3.57]}, "guest_hirshfeld_moment_muB": 0.0, "guest_bader_charge_e": 0.89, "largest_move_of_a_sheet_atom_A": 0.05, "cell_moment_muB": {"rev-vdW-DF2": 0.0, "r²SCAN+rVV10": 0.41, "RPBE": 0.17}, "work_function_of_the_upper_face_eV": 5.09}, "top_of_the_path": {"height_A": 0.75, "nearest_neighbours_A": {"S": [2.43, 2.47, 2.76, 2.86], "Nb": [2.83, 3.08, 3.11, 3.42]}, "guest_hirshfeld_moment_muB": 0.0, "guest_bader_charge_e": 0.79, "sheet_bonds_opened": ["Nb–S from 2.47 to 4.25 Å", "Nb–S from 2.49 to 4.97 Å", "Nb–S from 2.49 to 4.89 Å", "Nb–S from 2.48 to 4.71 Å"], "sheet_bonds_made": ["Nb–S from 4.14 to 2.40 Å", "Nb–S from 5.32 to 2.63 Å"], "largest_move_of_a_sheet_atom_A": 2.63, "cell_moment_muB": {"rev-vdW-DF2": 0.0, "r²SCAN+rVV10": 2.71, "RPBE": 0.0}, "work_function_of_the_upper_face_eV": 5.82, "energy_of_bending_the_sheet_alone_eV": 4.89}, "path": {"about": "From above to below, in rev-vdW-DF2, without the finer mesh. Energies count from the landing from above, and the images' include the smearing's entropy.", "steps": [{"minimum_eV": 0.0, "height_A": 3.54, "nearest_neighbours_A": {"S": [2.76, 2.77, 2.77], "Nb": [3.57]}}, {"hop": "not climbed, as it looked far lower than the highest"}, {"minimum_eV": 0.01, "height_A": 3.51, "nearest_neighbours_A": {"S": [2.74, 2.75, 2.76]}}, {"hop": "climbed", "top_eV": 5.77, "images_height_A": [3.51, 3.47, 3.27, 0.75, -0.5, -2.58, -3.65, -3.55, -3.51], "images_eV": [0.01, 3.07, 4.31, 5.78, 5.37, 4.41, 2.71, 0.02, 0.01], "images_cell_moment_muB": [0, 0, 0, 0, 0, 0, 0, 0, 0]}, {"minimum_eV": 0.01, "height_A": -3.51, "nearest_neighbours_A": {"S": [2.74, 2.75, 2.76]}}, {"hop": "not climbed, as it looked far lower than the highest"}, {"minimum_eV": 0.0, "height_A": -3.54, "nearest_neighbours_A": {"S": [2.76, 2.77, 2.77], "Nb": [3.57]}}], "higher_paths_tops_eV": [6.01, 6.14]}, "structures": {"about": "Cartesian positions in Å, from rev-vdW-DF2, of the guest and of 24 of the sheet's atoms about its way.", "cell": [[13.329, 0.0, 0.0], [-6.664, 11.543, 0.0], [0.0, 0.0, 17.0]], "empty": ["Nb 0.02 1.92 0.00", "S 1.66 0.96 1.58", "S 1.66 0.96 -1.58", "Nb -1.67 4.81 0.00", "S -0.01 3.85 1.56", "S -0.01 3.85 -1.56", "Nb 1.66 -0.95 0.00", "S 3.32 -1.92 1.56", "S 3.32 -1.92 -1.56", "Nb 3.31 1.93 0.00", "Nb 1.68 4.79 0.00", "S 3.33 3.85 1.57", "S 3.33 3.85 -1.57", "S -3.34 -1.92 1.56", "S -3.34 -1.92 -1.56", "Nb -3.35 1.93 0.00", "S -1.67 0.96 1.55", "S -1.67 0.96 -1.55", "S -3.33 3.85 1.58", "S -3.33 3.85 -1.58", "Nb -0.02 -3.84 0.00", "Nb -1.66 -0.98 0.00", "S 0.00 -1.92 1.57", "S 0.00 -1.92 -1.57"], "landing_from_above": ["Na -0.01 1.93 3.52", "Nb 0.01 1.92 -0.04", "S 1.67 0.96 1.55", "S 1.68 0.95 -1.55", "Nb -1.71 4.81 -0.01", "S 0.00 3.86 1.55", "S -0.01 3.87 -1.55", "Nb 1.65 -0.99 -0.01", "S 3.33 -1.92 1.56", "S 3.33 -1.92 -1.56", "Nb 3.35 1.96 -0.01", "Nb 1.71 4.80 -0.01", "S 3.33 3.85 1.59", "S 3.34 3.85 -1.59", "S -3.34 -1.92 1.56", "S -3.34 -1.92 -1.56", "Nb -3.36 1.96 -0.01", "S -1.68 0.96 1.54", "S -1.69 0.95 -1.55", "S -3.33 3.84 1.60", "S -3.34 3.85 -1.59", "Nb 0.00 -3.83 0.01", "Nb -1.64 -1.00 -0.01", "S 0.00 -1.92 1.59", "S 0.00 -1.93 -1.59"], "top_of_the_path": ["Na -0.50 1.49 1.15", "Nb 1.20 3.72 1.51", "S 1.93 1.35 1.61", "S 1.68 0.95 -1.68", "Nb -1.78 4.83 0.57", "S -0.68 4.02 2.77", "S 0.09 3.66 -0.60", "Nb 1.69 -0.84 -0.08", "S 3.27 -1.84 1.53", "S 3.26 -2.00 -1.59", "Nb 3.45 1.86 -0.38", "Nb 2.14 4.92 -0.90", "S 3.54 3.91 1.03", "S 3.67 3.72 -2.17", "S -3.53 -2.21 1.46", "S -3.35 -1.99 -1.67", "Nb -3.43 1.69 0.21", "S -2.49 0.43 2.04", "S -1.68 0.91 -1.27", "S -3.57 3.70 1.79", "S -3.12 3.75 -1.24", "Nb 0.02 -3.85 -0.09", "Nb -1.87 -1.07 0.03", "S 0.00 -1.81 1.50", "S -0.03 -1.84 -1.55"]}, "run_times": ["relaxation with rev-vdW-DF2 in our DFT code (3 atoms): 11 s on 8 vCPUs (AMD EPYC).", "starting structures, relaxed by the learned potential PET-MAD-S 1.6 (48 atoms): 43 s on 4 vCPUs (AMD EPYC).", "rev-vdW-DF2 relaxations in our DFT code, with searches for lower electronic states, 9 runs (48 to 49 atoms): 61 to 160 s each on 16 vCPUs (AMD EPYC, Intel Xeon).", "a search for resting places and paths, by the learned potential PET-MAD-S 1.6 (49 atoms): 868 s on 8 vCPUs (AMD EPYC).", "rev-vdW-DF2 climbing elastic band in our DFT code, with a search for lower electronic states at its top, 3 runs (49 atoms): 245 to 289 s each on 16 vCPUs (AMD EPYC).", "single points in our DFT code, with searches for lower electronic states, by rev-vdW-DF2, r²SCAN+rVV10, RPBE, 5 runs (1 to 49 atoms): 36 to 1,366 s each on 16 vCPUs (AMD EPYC, Intel Xeon).", "single points in our DFT code, with searches for lower electronic states, by rev-vdW-DF2 (48 atoms): 81 s on 16 vCPUs (AMD EPYC).", "rev-vdW-DF2 relaxation of the solid metal in our DFT code (1 atoms): 11 s on 8 vCPUs (AMD EPYC)."]}